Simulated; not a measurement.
{"property": "hyperfine couplings of a paramagnetic defect, as ESR and ENDOR would see them", "host": "polar orthorhombic HfO₂", "formula": "HfO2", "defect": "Mg on a site of Hf", "symbol": "Mg_Hf", "charge": -1, "spin_S": "1/2", "method": "Every coupling is calculated by DFT, and not measured, in the plane-wave PAW program VASP 6.6.1 (a patched build), with the tensors as in Szász, Hornos, Marsman and Gali (Phys. Rev. B 88, 075202). Each is under its method's name: the screened hybrid HSE06; DD-PBE0, an unscreened hybrid with a share of 1/ε∞ = 0.212 of exact exchange (with ε∞ from r²SCAN in our DFT code); the meta-GGA r²SCAN; or the GGA PBEsol. With less exact exchange a trapped carrier tends to spread further. The cell has 144 sites, on r²SCAN's lattice from our DFT code, with the Γ point alone, a cutoff of 405 eV and the PAW files Hf_sv, Mg_pv and O. The starting structure and the spin came from an earlier search over sites, shapes and spins, in r²SCAN and HSE06 in our DFT code. HSE06 relaxed it at that spin, aiming at forces under 0.05 eV/Å. Each method was then made self-consistent at that one structure and spin, from HSE06's orbitals. The contact term includes VASP's perturbative term for the core's polarisation at O, which VASP finds with a GGA's potential in every method. It leaves out the frozen core's polarisation at Hf and Mg. No quadrupole coupling is given for Hf, as the field gradient there depends too much on the PAW file or on spin–orbit coupling. The calculation is scalar-relativistic, with no spin–orbit coupling, and so has no g shift and no orbital term. It has no vibrations either. Nuclear spins, moments and abundances are from EasySpin's table, after Stone (IAEA INDC(NDS)-0658 and 0650).", "lab_check": "For nuclei other than transition-metal guests' own, the method passed its check against 73 measured couplings of 45 centres: HSE06's median error in a coupling's size was 7%, with 65 within 30%. DD-PBE0's was 7%, r²SCAN's 10% and PBEsol's 19%. HSE06's median error in 16 measured quadrupole couplings' sizes was 8%, and 58 of 71 centres had the point group of their source's model. Signs weren't checked, and many of the measured values were read from abstracts or from others' tables. Another 8 measured centres have no finished calculation.", "known_error": "In tests in HSE06 on a few centres, the largest coupling of the atom with the most spin changed by up to 7% in a cell twice as large (5 centres, in SiC, AlN, Si₃N₄ and HfO₂), by up to 3% with a higher cutoff and finer grids (9 centres), and by under 1% when relaxed further (10). In the first two of those tests, weaker couplings changed by up to 11% and 6%. All of those were at the Γ point. For five more centres in smaller cells of InGaZnO₄, In₂O₃ and ZnO, three of them at a mean-value point, the higher cutoff and finer grids changed none by over 4%. In narrower gaps the spin reaches further, and the errors are larger: for Se⁺ in Si, in PBEsol, 512 sites on a mesh changed the nearest Si's coupling by about 20%, and a weaker one by over a factor of two. Each PAW file was tested on a few small radicals or free ions, against all-electron X2C in PySCF in the same functional, with the coupling's operator by our own code. Each isotope below has VASP's error in a for the worst test with s-like spin, and for the worst with pure p or d spin, whose a comes from polarisation alone, where there was such a test. Those errors are percentages of the all-electron HSE06 value, and a positive one lies on the side away from zero. With p or d spin, much of r²SCAN's and PBEsol's difference from HSE06 in a is this error in the core's treatment, so b and the atoms' spins compare the functionals more fairly. The field gradients weren't tested in that way. Quadrupole couplings of B, Zn, Ga, Ge and In may be somewhat off. Searching 61 defects again, with three times the random moves, found a lower state at 7 of their 183 stable charges (4%).", "definitions": "Couplings are for H = S·A·I, with the state's whole spin S, and include the sign of the isotope's magnetic moment. The isotropic part a is the contact term. The axial part b is half of the dipolar principal value of largest size, so an axial tensor has a + 2b along its axis and a − b across it. At g = 2, 28.0 MHz splits a line by 1 mT. Vzz is the electric field gradient's principal value of largest size, and η is |Vxx − Vyy|/|Vzz|. In the methods other than HSE06, b and Vzz are from the principal values whose axes lie nearest to HSE06's. An atom's spin is the net spin, in electrons, of all the space that is nearer to it than to any other atom, so a vacancy's is shared among its neighbours. The parts by angular momentum are those within its PAW sphere, which misses much of a diffuse orbital and can take in some of a neighbour's. Places are in Å from the defect's middle. They and the axes are in the Cartesian frame of the primitive cell below. A small v is a vacancy.", "notes": ["In the search this charge was never the lowest, at any Fermi level in the gap, so it would be seen only out of equilibrium, as after light or irradiation.", "In the search for starts this host's cell held electrons even around isovalent Zr, so a weakly held electron may be partly the host's own."], "structure_in_HSE06": {"in_words": "One Mg lies on a 7-fold site of Hf, with 7 O at 2.10 to 2.51 Å.", "atoms_as_element_x_y_z_spin": ["Mg 0.00 0.00 0.00 0.00", "O 1.52 -0.93 1.12 0.00", "O 0.99 1.64 -0.88 0.85", "O -1.16 -1.34 1.17 0.00", "O -0.46 1.07 1.79 0.01", "O -1.63 1.10 -0.89 0.03", "O -1.01 -1.37 -1.43 0.00", "O 1.75 -1.01 -1.48 0.02"]}, "spin_on_all_atoms_by_element": {"HSE06": {"Hf": -0.03, "Mg": -0.01, "O": 1.03}, "DD-PBE0": {"Hf": -0.03, "Mg": 0.0, "O": 1.03}, "r²SCAN": {"Hf": -0.03, "Mg": -0.01, "O": 1.03}, "PBEsol": {"Hf": -0.03, "Mg": 0.0, "O": 1.03}}, "isotopes": {"²⁵Mg": {"I": "5/2", "γ/2π_MHz/T": -2.608, "Q_barn": 0.199, "natural_abundance_percent": 10.0, "tests_on_radicals": {"with s-like spin": {"all_electron_a_in_HSE06_MHz": -177, "VASP's_error_percent": {"HSE06": 0, "r²SCAN": -6, "PBEsol": 0}}, "VASP's_error_in_b_in_HSE06_percent": 1}}, "¹⁷O": {"I": "5/2", "γ/2π_MHz/T": -5.774, "Q_barn": -0.0256, "natural_abundance_percent": 0.038, "tests_on_radicals": {"with s-like spin": {"all_electron_a_in_HSE06_MHz": -275, "VASP's_error_percent": {"HSE06": 3, "r²SCAN": 15, "PBEsol": 6}}, "with pure p spin": {"all_electron_a_in_HSE06_MHz": -58.8, "VASP's_error_percent": {"HSE06": 5, "r²SCAN": 69, "PBEsol": 19}}, "VASP's_error_in_b_in_HSE06_percent": 2}}, "¹⁷⁷Hf": {"I": "7/2", "γ/2π_MHz/T": 1.728, "Q_barn": 3.37, "natural_abundance_percent": 18.6, "tests_on_radicals": {"with pure d spin": "none", "with s-like spin": {"all_electron_a_in_HSE06_MHz": 511, "VASP's_error_percent": {"HSE06": 10, "r²SCAN": 10, "PBEsol": 12}}, "VASP's_error_in_b_in_HSE06_percent": -7}}}, "about_the_shells": "No symmetry was imposed on the runs. The approximate point group has those of the crystal's operations that keep the nearby atoms within 0.07 Å (0.2 Å in a flexible network, if its bonds match), and the main spins and their couplings within 15%, in HSE06 or on a mesh if one was run. Spins and tensors are averaged over it, since the supercell and its k-point often have less symmetry than the defect. Where they split like nuclei by more than that, the group found is too low. A shell is the nuclei of one element that lie about as far from the defect's middle and whose principal values match within about 5% of the largest, by symmetry or by chance. Its values are their mean, and its place, neighbours and axis are those of one of them. Only the defect's own atoms, those with the most spin and the most strongly coupled are given, and none that lies nearly as close to the defect's image in the next cell. The values are for one frozen structure, whose spin can be gathered on fewer atoms than ESR finds. A real centre that hops or tunnels between like distortions shows their average, and one on another of the host's sites may differ.", "approximate_point_group": "C1", "shells": [{"nucleus": "²⁵Mg", "count": 1, "role": "the defect's own", "place_Å": "0.00 0.00 0.00", "from_the_nearest_atom_with_the_most_spin_Å": 2.11, "neighbours": "6 O at 2.10 to 2.22 Å", "spin_on_each_atom": {"HSE06": -0.005, "DD-PBE0": -0.004, "r²SCAN": -0.005, "PBEsol": -0.004}, "spin_in_its_sphere_in_HSE06": {"s": -0.001, "p": -0.001}, "isotropic_a_MHz": {"HSE06": 2.64, "DD-PBE0": 2.6, "r²SCAN": 2.58, "PBEsol": 2.47}, "axial_b_MHz": {"HSE06": -0.25, "DD-PBE0": -0.25, "r²SCAN": -0.19, "PBEsol": -0.17}, "principal_values_in_HSE06_MHz": [2.9, 2.89, 2.14], "axis_of_b_in_HSE06": "0.44 0.81 -0.38", "quadrupole_coupling_eQVzz/h_MHz": {"HSE06": 4.86, "DD-PBE0": 4.87, "r²SCAN": 5.13, "PBEsol": 5.1}, "η_in_HSE06": 0.85}, {"nucleus": "¹⁷O", "count": 1, "role": "the one with the most spin in HSE06", "place_Å": "0.99 1.64 -0.88", "neighbours": "1 Mg at 2.11 Å and 2 Hf at 2.24 to 2.26 Å", "spin_on_each_atom": {"HSE06": 0.851, "DD-PBE0": 0.833, "r²SCAN": 0.768, "PBEsol": 0.613}, "spin_in_its_sphere_in_HSE06": {"s": 0.012, "p": 0.68}, "isotropic_a_MHz": {"HSE06": -47.5, "DD-PBE0": -44.5, "r²SCAN": -93.0, "PBEsol": -24.0}, "core's_part_of_a_in_HSE06_MHz": 107, "axial_b_MHz": {"HSE06": -126, "DD-PBE0": -124, "r²SCAN": -116, "PBEsol": -90.4}, "principal_values_in_HSE06_MHz": [-300, 79.4, 78.1], "axis_of_b_in_HSE06": "0.75 -0.54 -0.38", "quadrupole_coupling_eQVzz/h_MHz": {"HSE06": -14.5, "DD-PBE0": -14.2, "r²SCAN": -13.0, "PBEsol": -9.59}, "η_in_HSE06": 0.07}, {"nucleus": "¹⁷O", "count": 1, "place_Å": "3.52 1.07 -0.86", "from_the_nearest_atom_with_the_most_spin_Å": 2.6, "neighbours": "3 Hf at 2.02 to 2.21 Å", "spin_on_each_atom": {"HSE06": 0.065, "DD-PBE0": 0.07, "r²SCAN": 0.085, "PBEsol": 0.106}, "spin_in_its_sphere_in_HSE06": {"s": 0.002, "p": 0.059}, "isotropic_a_MHz": {"HSE06": -12.6, "DD-PBE0": -11.9, "r²SCAN": -16.4, "PBEsol": -8.6}, "core's_part_of_a_in_HSE06_MHz": 9.65, "axial_b_MHz": {"HSE06": -11.6, "DD-PBE0": -12.4, "r²SCAN": -14.6, "PBEsol": -16.8}, "principal_values_in_HSE06_MHz": [-35.8, -1.14, -0.95], "axis_of_b_in_HSE06": "1.00 0.03 0.00", "quadrupole_coupling_eQVzz/h_MHz": {"HSE06": 1.98, "DD-PBE0": 1.95, "r²SCAN": 1.88, "PBEsol": 1.79}, "η_in_HSE06": 0.58}, {"nucleus": "¹⁷O", "count": 1, "place_Å": "-1.63 1.10 -0.89", "from_the_nearest_atom_with_the_most_spin_Å": 2.67, "neighbours": "2 Hf at 1.99 to 2.07 Å and 1 Mg at 2.15 Å", "spin_on_each_atom": {"HSE06": 0.035, "DD-PBE0": 0.04, "r²SCAN": 0.059, "PBEsol": 0.092}, "spin_in_its_sphere_in_HSE06": {"s": 0.001, "p": 0.032}, "isotropic_a_MHz": {"HSE06": -6.21, "DD-PBE0": -5.99, "r²SCAN": -9.93, "PBEsol": -5.78}, "core's_part_of_a_in_HSE06_MHz": 5.15, "axial_b_MHz": {"HSE06": -6.4, "DD-PBE0": -7.16, "r²SCAN": -10.1, "PBEsol": -14.3}, "principal_values_in_HSE06_MHz": [-19.0, 0.29, 0.08], "axis_of_b_in_HSE06": "0.93 0.37 -0.03", "quadrupole_coupling_eQVzz/h_MHz": {"HSE06": -1.04, "DD-PBE0": -0.99, "r²SCAN": -0.82, "PBEsol": -0.32}, "η_in_HSE06": 0.46}, {"nucleus": "¹⁷⁷Hf", "count": 1, "place_Å": "2.77 2.78 -0.09", "from_the_nearest_atom_with_the_most_spin_Å": 2.26, "neighbours": "7 O at 2.02 to 2.26 Å", "spin_on_each_atom": {"HSE06": -0.011, "DD-PBE0": -0.011, "r²SCAN": -0.012, "PBEsol": -0.009}, "spin_in_its_sphere_in_HSE06": {"p": -0.001, "d": -0.011}, "isotropic_a_MHz": {"HSE06": -15.3, "DD-PBE0": -14.9, "r²SCAN": -15.3, "PBEsol": -12.5}, "axial_b_MHz": {"HSE06": -0.7, "DD-PBE0": -0.67, "r²SCAN": -0.61, "PBEsol": -0.41}, "principal_values_in_HSE06_MHz": [-16.7, -15.1, -14.1], "axis_of_b_in_HSE06": "0.76 0.61 0.23"}, {"nucleus": "¹⁷⁷Hf", "count": 1, "place_Å": "0.43 2.76 -2.74", "from_the_nearest_atom_with_the_most_spin_Å": 2.24, "neighbours": "7 O at 2.02 to 2.24 Å", "spin_on_each_atom": {"HSE06": -0.01, "DD-PBE0": -0.01, "r²SCAN": -0.01, "PBEsol": -0.008}, "spin_in_its_sphere_in_HSE06": {"p": -0.001, "d": -0.01}, "isotropic_a_MHz": {"HSE06": -16.0, "DD-PBE0": -15.6, "r²SCAN": -15.8, "PBEsol": -12.8}, "axial_b_MHz": {"HSE06": 0.33, "DD-PBE0": 0.31, "r²SCAN": 0.27, "PBEsol": 0.06}, "principal_values_in_HSE06_MHz": [-16.6, -16.1, -15.4], "axis_of_b_in_HSE06": "0.44 0.79 0.42"}, {"nucleus": "¹⁷O", "count": 1, "place_Å": "2.17 1.74 -3.37", "from_the_nearest_atom_with_the_most_spin_Å": 2.76, "neighbours": "3 Hf at 2.05 to 2.15 Å", "spin_on_each_atom": {"HSE06": 0.022, "DD-PBE0": 0.023, "r²SCAN": 0.026, "PBEsol": 0.029}, "spin_in_its_sphere_in_HSE06": {"s": 0.001, "p": 0.021}, "isotropic_a_MHz": {"HSE06": -5.41, "DD-PBE0": -5.17, "r²SCAN": -6.06, "PBEsol": -3.67}, "core's_part_of_a_in_HSE06_MHz": 3.36, "axial_b_MHz": {"HSE06": -4.32, "DD-PBE0": -4.48, "r²SCAN": -4.81, "PBEsol": -4.9}, "principal_values_in_HSE06_MHz": [-14.1, -1.14, -1.04], "axis_of_b_in_HSE06": "-0.35 0.02 0.94", "quadrupole_coupling_eQVzz/h_MHz": {"HSE06": 2.4, "DD-PBE0": 2.37, "r²SCAN": 2.26, "PBEsol": 2.08}, "η_in_HSE06": 0.65}, {"nucleus": "¹⁷O", "count": 1, "place_Å": "1.75 -1.01 -1.48", "from_the_nearest_atom_with_the_most_spin_Å": 2.83, "neighbours": "3 Hf at 2.05 to 2.14 Å", "spin_on_each_atom": {"HSE06": 0.015, "DD-PBE0": 0.016, "r²SCAN": 0.019, "PBEsol": 0.021}, "spin_in_its_sphere_in_HSE06": {"s": 0.001, "p": 0.014}, "isotropic_a_MHz": {"HSE06": -3.46, "DD-PBE0": -3.15, "r²SCAN": -3.61, "PBEsol": -1.07}, "core's_part_of_a_in_HSE06_MHz": 2.35, "axial_b_MHz": {"HSE06": -3.14, "DD-PBE0": -3.25, "r²SCAN": -3.57, "PBEsol": -3.6}, "principal_values_in_HSE06_MHz": [-9.73, -0.38, -0.27], "axis_of_b_in_HSE06": "-0.41 0.90 0.15", "quadrupole_coupling_eQVzz/h_MHz": {"HSE06": -1.08, "DD-PBE0": -1.11, "r²SCAN": -1.19, "PBEsol": -1.09}, "η_in_HSE06": 0.76}], "agreement_between_methods": {"about": "Each is against HSE06. The overlap is 1 − Σ|s − s′|/Σ(|s| + |s′|) over all atoms, and is 1 where their spins are the same. The counts and the mean are over the shells above that have a principal value of 5 MHz or more in HSE06, and the mean is of the changes' sizes, in the principal value whose axis lies nearest to that of HSE06's largest. DD-PBE0 has nearly HSE06's share of exact exchange in this host, so their agreement is little test.", "DD-PBE0": {"overlap_of_the_atoms'_spins": 0.98, "shells_with_the_same_sign_of_a": "7 of 7", "same_strongest_shell": true, "mean_change_in_the_largest_principal_value_percent": 3}, "r²SCAN": {"overlap_of_the_atoms'_spins": 0.92, "shells_with_the_same_sign_of_a": "7 of 7", "same_strongest_shell": true, "mean_change_in_the_largest_principal_value_percent": 17}, "PBEsol": {"overlap_of_the_atoms'_spins": 0.77, "shells_with_the_same_sign_of_a": "7 of 7", "same_strongest_shell": true, "mean_change_in_the_largest_principal_value_percent": 28}}, "host_crystal": {"space_group": "Pca2_1", "primitive_cell_Å": ["0.0000 5.0301 0.0000", "0.0000 0.0000 5.0588", "5.2461 0.0000 0.0000"], "supercell_matrix": [[-2, 1, -1], [1, -2, -1], [-1, -2, 1]], "nearest_image_Å": 12.4}, "run_times": ["a rough start in PBEsol or PBEsol+U, an HSE06 relaxation, and the couplings in HSE06 and then in the three other methods, in VASP (144 atoms): 5,186 s on 16 vCPUs (AMD EPYC)."]}